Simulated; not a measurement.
{"formula": "Sr4Tl2N", "space_group": "I4_1/amd", "property": "optical response and colour of a metal", "method": {"name": "r²SCAN", "program": "dft", "known_error": "In our tests on 21 metals, its reflectance near 633 nm missed the measured one by 4 percentage points in the median, but by 19 to 28 in copper, TiN and AuAl₂, and in an earlier test by 38 in VN."}, "notes": ["The spectrum is that of independent particles, without local fields or spin–orbit coupling. The free electrons' damping isn't calculated, but taken as 0.1 eV. The transitions between bands are smeared by 0.1 eV, and their lifetimes, which would smooth peaks and dips, are left out.", "A reflectance is a flat surface's at normal incidence, and the colour is that of its mirror reflection in daylight. They and ε are means over polarisations. The film is free-standing and has that mean ε, and the sunlight is AM1.5G. The sphere is far smaller than the wavelength, and a value for a range is a mean over photon energy.", "The lowest plasmon is taken as the first energy at which ε₁ rises through zero with an ε₂ under 2, or under 5 if that zero is sharp. The strongest peak of energy loss can lie far higher."], "values": {"unscreened_plasma_energy_of_free_electrons_eV": 2.26, "least_unscreened_plasma_energy_over_polarisations_eV": 1.04, "polarisation_of_plasmon_and_onset": "across c", "lowest_plasmon_eV": 6.89, "interband_onset_eV": null, "reflectance_percent": {"450 nm": 45, "550 nm": 48, "633 nm": 52, "650 nm": 52}, "permittivity_at_633_nm": {"ε1": -1.1, "ε2": 18}, "interband_ε2": {"0.5 eV": 8.5, "0.75 eV": 13, "1 eV": 16, "1.25 eV": 16, "1.5 eV": 18, "2 eV": 17, "3 eV": 8.7, "5 eV": 3.6}, "plasmonic_quality_−ε1/ε2_at_633_nm": 0.06, "colour_CIELAB": {"L*": 75, "a*": 2, "b*": 4, "C*": 4}, "sunlight_absorbed_by_an_opaque_piece_percent": 52, "daylight_through_a_10_nm_film_percent": 32, "width_of_hyperbolic_range_eV": 0.17, "absorption_of_a_small_sphere_in_water_um2_per_um3": {"400 to 700 nm": 22, "700 to 1350 nm": 5.4}, "mean_interband_ε2_from_800_to_2500_nm": 15}, "structure": {"origin_choice": 2, "cell": {"a": 5.242, "c": 30.538}, "sites": [["Sr", "8e", 0, 0.25, 0.1255], ["Sr", "8e", 0, 0.25, 0.7924], ["Tl", "8e", 0, 0.25, 0.286], ["N", "4a", 0, 0.75, 0.125]], "relaxed_in": "r²SCAN", "starting_structure": "a calculated one, made by putting other elements into a structure from the Materials Project or the Crystallography Open Database and relaxing it with the learned potential PET-OMat"}, "ground_state": {"method": "r²SCAN", "program": "dft", "energy_above_hull_meV_per_atom": 0, "magnetic_order": "none"}, "notes_on_the_results": {"notes": ["The free electrons' plasma energy is 2.26 eV (2.7 across c and 1.0 along c). The plasmon is given for light polarised across c, where the crystal conducts best. That polarisation's ε₁ first rises through zero at 0.62 eV, but with an ε₂ of 12 that is too damped to count as a plasmon. The lowest zero that is sharp, or has little loss, is the plasmon at 6.89 eV. By axis, the lowest plasmons are: 6.89 eV (a zero at 0.62 eV is too damped) across c and 6.61 eV (a zero at 0.18 eV is too damped) along c.", "Up to 8 eV, the mean ε₂ of the transitions between bands has a local peak of 20 at 1.8 eV. For light polarised across c, the ε₂ of the transitions between bands is already over 1 at 0.3 eV, the lowest energy that is looked at, so no onset is given. A clear window, in which it stays under 1 just above the plasmon, is looked for only where the plasmon lies under 5 eV.", "At 633 nm, by axis, ε is 0.35 + 14i across c and −3.9 + 27i along c. Depending on the polarisation, it reflects 48% across c and 61% along c, a contrast of 13 points.", "The absorption of a small sphere of it in water has no strong, clear peak between 0.5 and 5 eV, but rises to 95 μm² per μm³ by 5 eV. The sphere's plasmon needs ε₁ near −3.5 and a small ε₂.", "From 0.3 eV, the lowest energy that is looked at, to 0.47 eV the crystal is hyperbolic: ε₁ is negative for one polarisation and positive for another, and in both larger in size than ε₂. The loss matters least at 0.37 eV, where ε is −36 + 21i across c and 19 + 11i along c. Its upper end is set by the negative ε₁, and just beyond it ε is −13 + 14i across c."]}, "run_times": {"this_property": ["r²SCAN single point with independent-particle optics (14 atoms, 144 k-points, 153 empty bands, k·p interpolation between the k-points): 81 min on 4 vCPUs (Intel Xeon Platinum 8259CL)."]}}